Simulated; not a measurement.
{"material": "amorphous SiO₂/largely crystalline HfO₂ with an oxide layer of 50% Ce and 50% W", "family": "dipole layers between amorphous silica and largely crystalline hafnia", "design": {"dopant": "Ce", "codopant": "W", "share": 50}, "added_cations_1e14_per_cm2": {"Ce": 3.63, "W": 3.63}, "method": "Learned potentials made this structure. NEP89 quenched the two films, and PET-MAD relaxed them, and then, with every mass set to 25 u, melted the middle of the stack at 5000 K, held it at 3200 K for 4.5 ps, cooled it to 1400 K in 9 ps and then to 100 K, and relaxed it. r²SCAN at 500 eV (PAW, Γ point, dipole correction) then relaxed it for up to 12 steps, towards 0.12 eV/Å. Atoms tagged 0 stayed where the potentials put them, and those tagged 2 moved as one body. The undoped stacks' and crystalline oxides' values were calculated beforehand in the DFT code, with the same PAW files. A threshold shift is the vacuum step of a blank, which is the same stack with a layer of HfO₂, less this stack's.", "check_against_measurements": "This method missed its check: for six elements, differences between mean shifts were 0.32 V off, where 0.25 was allowed and predicting no change gives 0.44. That supports a large change's direction, and not its size. The other quantities are unchecked. No measured shift was compared for Ce. No measured shift was compared for W.", "limits": "There is no silicon channel, gate metal or fixed charge, and the layer was put at the interface by hand. The potentials have no explicit long-range electrostatics. PET-MAD's energies favour large dipoles more than r²SCAN's do, so it probably exaggerates differences between layers. The slab's free faces can set its gap. The melt's height is fixed by an assumed volume for each oxide, which the added thickness mostly repeats.", "note": "This is one small glass. Its step scatters from glass to glass by 0.6 to 1.2 V, depending on the layer, so only the mean of many is a prediction. A state's shares are as the DFT code divides it among the atoms, and another division would give other shares.", "zero_of_the_shifts": "The blank only adds HfO₂ to HfO₂, which should shift nothing, yet its vacuum step lies 0.26 ± 0.05 V from that of the stack with no layer, for an unknown cause. So the zero of these shifts is unsure by about that much, and those from the blank were mostly more negative than the measured ones.", "threshold_shift_of_all_cells_V": {"mean": -0.465, "standard_error": 0.059, "cells": 124, "mean_from_the_stack_with_no_layer": -0.196}, "r2SCAN": {"vacuum_step_hafnia_less_silica_eV": -1.179, "slab_gap_eV": 1.677, "highest_filled_state_shares": {"O": 0.94, "Si": 0.0, "Hf": 0.03, "Ce": 0.03, "W": 0.0}, "lowest_empty_state_shares": {"O": 0.04, "Si": 0.0, "Hf": 0.0, "Ce": 0.95, "W": 0.01}, "threshold_shift_V": -0.679, "largest_force_left_eV_per_angstrom": 0.063, "dopants": {"Ce": {"effective_coordination_number": 6.41, "oxygen_bond_angstrom": 2.297, "share_of_its_oxygens_on_Si": 0.18, "share_of_its_oxygens_on_Hf": 0.5}, "W": {"effective_coordination_number": 5.08, "oxygen_bond_angstrom": 1.873, "share_of_its_oxygens_on_Si": 0.33, "share_of_its_oxygens_on_Hf": 0.33}}, "Si_O_Si_bridges": 44, "oxygens_on_one_Si": 8, "O_O_bonds": 0}, "structure_from_the_learned_potentials": {"cell_angstrom": [10.5, 10.5, 30.0], "elements": "O O Si O Si O O O O O Si Si O O O O O O O Si O O Si O O O O O Si O O O O Si O Si O Si O O Si O O O Si O O O Si O Si Si Si Si Si O O O O O O O O O Si Si Si Si O Si O Si Hf O O O Hf Hf O O O O O O Hf Hf O O O O O O O O O O O O O O O Hf Hf O O Hf Hf O O Hf Hf O O O Hf O O Hf Hf Hf O Hf O O O O O Hf O O Hf Hf O Hf O O O O Hf Hf O O Hf Hf O O O O Ce O O O O O O O W W O Ce W W Ce O O O O Ce O O O O", "tags": "0001001101111000001110110011010100000101011001001011111111001111100000001122122121212221211112212222221121111222212211221121211222112111121211121111111111111111111111111111", "positions_angstrom": [[3.497, 2.172, 6.289], [4.709, 10.22, 8.616], [0.591, 2.062, 8.651], [7.536, 2.607, 9.308], [2.102, 1.363, 6.3], [1.678, 7.81, 5.192], [0.884, 2.254, 10.22], [5.202, 4.794, 12.971], [9.574, 1.588, 8.308], [8.759, 0.494, 10.482], [6.883, 3.993, 9.77], [9.052, 5.545, 11.513], [5.817, 3.492, 10.912], [1.025, 2.388, 5.634], [9.637, 4.157, 6.382], [4.038, 8.484, 5.844], [7.383, 0.137, 8.258], [5.687, 0.768, 6.449], [4.649, 8.632, 10.688], [5.994, 3.412, 12.546], [10.054, 6.206, 10.421], [10.448, 8.305, 8.924], [4.586, 0.993, 9.597], [7.843, 4.949, 10.631], [1.365, 6.654, 7.572], [8.922, 6.267, 8.003], [8.171, 7.937, 10.086], [2.322, 7.801, 9.843], [2.509, 8.99, 5.95], [9.328, 9.254, 12.243], [2.26, 10.498, 5.424], [3.133, 0.961, 10.263], [4.19, 7.248, 8.22], [8.236, 1.189, 9.126], [9.948, 6.637, 5.657], [6.011, 10.142, 7.591], [7.526, 5.428, 5.963], [3.904, 7.457, 9.862], [5.747, 3.474, 6.364], [9.715, 0.181, 19.445], [4.978, 2.168, 6.904], [8.415, 6.811, 12.442], [9.577, 7.91, 18.872], [4.911, 2.234, 8.547], [9.001, 5.64, 6.511], [3.718, 6.678, 13.563], [5.216, 6.1, 6.324], [1.629, 1.094, 7.848], [1.85, 1.339, 11.151], [0.963, 3.523, 8.011], [3.875, 5.639, 12.355], [9.372, 7.155, 9.282], [5.41, 9.695, 11.638], [2.179, 3.421, 13.32], [8.164, 8.275, 11.691], [4.137, 6.143, 10.816], [7.497, 3.366, 13.19], [2.409, 2.069, 12.458], [6.573, 4.87, 8.417], [2.074, 9.091, 7.502], [5.226, 2.13, 13.14], [5.656, 0.584, 10.773], [9.473, 1.512, 12.719], [0.856, 0.108, 11.509], [9.742, 0.241, 11.75], [6.244, 4.941, 6.81], [4.938, 7.596, 6.852], [1.471, 7.997, 8.498], [6.199, 8.6, 7.124], [1.042, 6.544, 5.973], [1.518, 5.007, 5.689], [0.704, 3.779, 6.409], [9.817, 9.031, 20.682], [4.57, 2.634, 20.954], [6.259, 6.485, 22.993], [9.759, 3.962, 22.803], [6.298, 3.697, 20.647], [8.009, 5.369, 23.285], [8.005, 9.248, 24.739], [5.94, 10.287, 19.071], [6.259, 3.96, 22.802], [8.001, 5.137, 21.092], [2.759, 6.484, 22.995], [4.652, 10.146, 12.998], [4.508, 5.37, 23.285], [1.007, 0.122, 23.271], [8.012, 6.81, 24.805], [8.053, 2.57, 20.568], [9.758, 1.241, 22.985], [0.41, 9.807, 17.295], [3.028, 5.13, 19.129], [8.039, 9.82, 17.764], [4.65, 5.154, 21.134], [4.506, 9.249, 24.743], [4.509, 6.809, 24.808], [0.989, 4.682, 21.143], [6.256, 9.212, 22.79], [4.507, 3.996, 24.754], [9.759, 6.487, 22.983], [4.507, 1.554, 24.8], [9.759, 9.215, 22.788], [6.26, 7.959, 24.376], [4.618, 6.251, 19.21], [4.488, 10.338, 21.179], [2.759, 9.21, 22.789], [6.258, 3.237, 17.077], [9.682, 3.892, 20.572], [7.749, 10.393, 21.038], [9.295, 4.553, 15.127], [1.008, 5.37, 23.284], [9.759, 7.957, 24.37], [1.009, 3.996, 24.756], [1.008, 1.553, 24.802], [3.816, 1.813, 17.591], [2.759, 7.958, 24.376], [2.758, 1.236, 22.984], [8.081, 7.861, 20.898], [4.293, 1.168, 19.558], [9.759, 2.703, 24.383], [6.258, 2.702, 24.382], [10.479, 2.645, 19.164], [1.061, 0.845, 18.916], [8.007, 3.995, 24.758], [9.38, 4.958, 18.855], [2.757, 3.96, 22.8], [4.602, 7.004, 17.255], [6.78, 8.975, 12.09], [4.507, 0.12, 23.27], [1.004, 6.808, 24.806], [6.258, 1.237, 22.987], [7.784, 0.944, 19.181], [2.85, 3.934, 20.667], [8.008, 1.553, 24.804], [2.604, 8.995, 20.732], [1.047, 10.458, 21.128], [6.311, 4.974, 18.992], [0.982, 7.917, 20.676], [1.007, 9.248, 24.742], [8.052, 6.474, 19.358], [8.008, 0.123, 23.27], [2.774, 10.167, 19.083], [4.242, 7.819, 20.457], [6.197, 8.998, 20.687], [2.758, 2.702, 24.38], [1.723, 4.208, 16.872], [3.219, 1.212, 15.098], [7.865, 6.955, 17.289], [6.013, 2.31, 18.986], [8.29, 6.513, 15.168], [6.266, 7.285, 15.085], [3.109, 3.63, 14.654], [4.33, 4.043, 16.826], [8.114, 2.46, 17.646], [9.732, 4.494, 12.456], [0.718, 3.198, 13.954], [5.262, 9.903, 15.527], [9.314, 3.069, 13.82], [9.603, 8.628, 17.114], [2.419, 2.146, 19.81], [4.706, 5.839, 15.376], [2.818, 2.851, 16.456], [4.836, 0.819, 14.518], [10.025, 3.476, 17.152], [10.278, 7.185, 16.278], [8.459, 8.766, 15.595], [6.67, 4.79, 15.906], [2.581, 4.634, 12.32], [6.314, 8.634, 17.035], [6.333, 7.628, 19.154], [1.305, 1.81, 17.012], [5.884, 1.897, 15.614], [9.215, 2.096, 15.276]]}, "structure_after_r2SCAN": {"cell_angstrom": [10.5, 10.5, 30.0], "elements": "O O Si O Si O O O O O Si Si O O O O O O O Si O O Si O O O O O Si O O O O Si O Si O Si O O Si O O O Si O O O Si O Si Si Si Si Si O O O O O O O O O Si Si Si Si O Si O Si Hf O O O Hf Hf O O O O O O Hf Hf O O O O O O O O O O O O O O O Hf Hf O O Hf Hf O O Hf Hf O O O Hf O O Hf Hf Hf O Hf O O O O O Hf O O Hf Hf O Hf O O O O Hf Hf O O Hf Hf O O O O Ce O O O O O O O W W O Ce W W Ce O O O O Ce O O O O", "tags": "0001001101111000001110110011010100000101011001001011111111001111100000001122122121212221211112212222221121111222212211221121211222112111121211121111111111111111111111111111", "positions_angstrom": [[3.497, 2.172, 6.289], [4.709, 10.22, 8.616], [0.591, 2.062, 8.651], [7.545, 2.607, 9.347], [2.102, 1.363, 6.3], [1.678, 7.81, 5.192], [0.879, 2.24, 10.216], [5.071, 4.788, 12.9], [9.574, 1.588, 8.308], [8.741, 0.434, 10.45], [6.845, 3.985, 9.763], [8.985, 5.545, 11.49], [5.727, 3.486, 10.85], [1.025, 2.388, 5.634], [9.637, 4.157, 6.382], [4.038, 8.484, 5.844], [7.383, 0.137, 8.258], [5.687, 0.768, 6.449], [4.655, 8.594, 10.679], [5.863, 3.398, 12.484], [10.006, 6.204, 10.421], [10.448, 8.305, 8.924], [4.587, 0.992, 9.597], [7.754, 4.972, 10.638], [1.365, 6.654, 7.572], [8.922, 6.267, 8.003], [8.146, 7.95, 10.07], [2.315, 7.82, 9.843], [2.509, 8.99, 5.95], [9.304, 9.224, 12.242], [2.26, 10.498, 5.424], [3.138, 0.955, 10.27], [4.19, 7.248, 8.22], [8.236, 1.189, 9.126], [9.948, 6.637, 5.657], [6.011, 10.142, 7.591], [7.526, 5.428, 5.963], [3.887, 7.447, 9.845], [5.747, 3.474, 6.364], [9.345, 0.122, 19.279], [4.978, 2.168, 6.904], [8.332, 6.802, 12.416], [9.218, 7.843, 18.721], [4.911, 2.234, 8.547], [9.001, 5.64, 6.511], [3.436, 6.591, 13.423], [5.216, 6.1, 6.324], [1.629, 1.094, 7.848], [1.82, 1.282, 11.123], [0.963, 3.523, 8.011], [3.726, 5.563, 12.234], [9.356, 7.17, 9.276], [5.375, 9.689, 11.626], [2.04, 3.386, 13.238], [8.121, 8.281, 11.675], [4.079, 6.091, 10.733], [7.374, 3.325, 13.102], [2.277, 1.982, 12.477], [6.573, 4.87, 8.417], [2.074, 9.091, 7.502], [5.061, 2.132, 13.051], [5.661, 0.569, 10.76], [9.452, 1.491, 12.642], [0.828, 0.034, 11.418], [9.729, 0.194, 11.707], [6.244, 4.941, 6.81], [4.938, 7.596, 6.852], [1.471, 7.997, 8.498], [6.199, 8.6, 7.124], [1.042, 6.544, 5.973], [1.518, 5.007, 5.689], [0.704, 3.779, 6.409], [9.445, 8.959, 20.516], [4.189, 2.535, 20.804], [5.865, 6.378, 22.825], [9.365, 3.856, 22.635], [5.925, 3.579, 20.499], [7.615, 5.263, 23.117], [7.611, 9.142, 24.571], [5.552, 10.147, 18.893], [5.865, 3.854, 22.633], [7.6, 5.051, 20.919], [2.365, 6.378, 22.827], [4.546, 10.136, 12.94], [4.114, 5.264, 23.117], [0.613, 0.016, 23.103], [7.618, 6.703, 24.637], [7.689, 2.482, 20.41], [9.364, 1.135, 22.817], [0.037, 9.722, 17.109], [2.607, 5.052, 18.987], [7.684, 9.734, 17.604], [4.294, 5.054, 20.943], [4.112, 9.143, 24.575], [4.115, 6.703, 24.64], [0.605, 4.589, 20.989], [5.862, 9.106, 22.622], [4.113, 3.889, 24.586], [9.365, 6.381, 22.815], [4.113, 1.448, 24.632], [9.365, 9.109, 22.62], [5.866, 7.853, 24.208], [4.226, 6.124, 19.05], [4.102, 10.22, 21.014], [2.365, 9.104, 22.621], [5.985, 3.298, 17.054], [9.298, 3.809, 20.426], [7.353, 10.3, 20.854], [9.063, 4.501, 15.026], [0.614, 5.264, 23.116], [9.365, 7.851, 24.202], [0.615, 3.89, 24.588], [0.614, 1.447, 24.634], [3.464, 1.729, 17.474], [2.365, 7.852, 24.208], [2.364, 1.13, 22.816], [7.716, 7.78, 20.748], [3.92, 1.064, 19.419], [9.365, 2.597, 24.215], [5.864, 2.596, 24.213], [10.131, 2.58, 19.043], [0.7, 0.762, 18.766], [7.613, 3.889, 24.59], [9.028, 4.89, 18.708], [2.363, 3.854, 22.632], [4.219, 6.94, 17.125], [6.748, 8.983, 12.1], [4.113, 0.014, 23.101], [0.61, 6.702, 24.637], [5.864, 1.131, 22.819], [7.41, 0.842, 19.009], [2.459, 3.839, 20.509], [7.614, 1.447, 24.636], [2.215, 8.89, 20.57], [0.661, 10.364, 20.953], [5.952, 4.814, 18.774], [0.59, 7.824, 20.534], [0.613, 9.142, 24.574], [7.705, 6.409, 19.213], [7.614, 0.017, 23.102], [2.389, 10.079, 18.926], [3.833, 7.712, 20.261], [5.805, 8.884, 20.525], [2.364, 2.596, 24.211], [1.414, 4.162, 16.671], [2.953, 1.209, 14.977], [7.526, 6.912, 17.151], [5.662, 2.172, 18.861], [7.922, 6.422, 15.018], [5.888, 7.232, 14.983], [2.977, 3.656, 14.554], [4.011, 4.0, 16.79], [7.793, 2.426, 17.518], [9.655, 4.471, 12.414], [0.597, 3.195, 13.938], [4.997, 9.938, 15.475], [9.192, 3.032, 13.739], [9.247, 8.528, 16.944], [2.05, 2.055, 19.666], [4.332, 5.777, 15.263], [2.533, 2.788, 16.327], [4.612, 0.855, 14.452], [9.754, 3.442, 17.046], [9.945, 7.073, 16.152], [8.129, 8.671, 15.416], [6.378, 4.768, 15.773], [2.47, 4.515, 12.152], [5.937, 8.554, 16.916], [5.952, 7.47, 19.042], [0.996, 1.774, 16.892], [5.589, 1.941, 15.551], [9.063, 2.037, 15.183]]}, "run_times": ["melt and quench of 2 cells with the learned potential PET-MAD, 64 runs (172 atoms): 3,196 to 5,453 s each on 4 vCPUs (AMD EPYC).", "r²SCAN relaxation, 128 runs (172 atoms): 432 to 8,788 s each on 16 vCPUs (AMD EPYC, Intel Xeon).", "HSE06 single point, 4 runs (172 atoms): 599 to 1,943 s each on 16 vCPUs (AMD EPYC, Intel Xeon)."]}